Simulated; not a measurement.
{"formula": "MgMnCl6", "space_group": "C2", "property": "relaxed structure and formation energy", "method": {"name": "r²SCAN+U+rVV10 (U = 1.7 eV on Mn)", "program": "dft", "known_error": "On oxides and halides with a U in our tests, it missed measured formation enthalpies by 0.03 eV per atom and volumes by 2% on average. Its competing phases and elements may have used any of our builds. Put on one zero, their energies agreed within 0.13 meV per atom in nine of ten, but about one magnetic run in fifty ended in another state."}, "notes": ["A learned potential took the relaxation's first steps, and DFT finished it. No distortion of lower symmetry was looked for, except any that an order of spins or orbitals brings, so the crystal may be unstable against one.", "The hull is built from a list of measured and predicted phases of these elements, in the same method. Most of those were relaxed by a learned potential and then loosely by DFT, which in a few left the potential's cell as it was.", "The energies of the metals with a U, and of O₂, F₂ and Cl₂, each have a shift that is fitted to measured formation enthalpies.", "A label such as Cl1 counts that element's sites, in the structure's order.", "Through its 6 Cl, Mg shares edges with 3 Mn. Through its 6 Cl, Mn shares edges with 3 Mg.", "The formation energy is relative to hcp Mg, Mn's fitted energy and Cl₂'s fitted energy.", "Our list of phases has no other structure of this formula, so none was compared.", "In our tests on five chlorides and bromides, the gap in r²SCAN with a U was up to 1.5 eV too narrow.", "r²SCAN+U+rVV10 can choose the wrong magnetic order, or give one to a crystal that really has none."], "values": {"formation_energy_eV_per_atom": -1.421, "energy_above_hull_meV_per_atom": 13, "band_gap_eV": 1.15, "gap_is_direct": false, "least_direct_gap_eV": 1.4, "density_g_per_cm3": 2.63, "volume_Å3_per_atom": 23.03, "magnetic_order": "ferromagnetic", "kind_of_order_is_decided_in_this_method": true, "net_moment_μB_per_formula_unit": 3.0, "dimensions_of_bonding": 2, "is_polar": true, "nearest_neighbours_Å": {"Mn–Cl": 2.29, "Mg–Cl": 2.46}, "neighbours": {"Mg": "6 Cl (2 at 2.46, 2 at 2.47 and 2 at 2.48 Å) [MgCl₆ octahedron, angles 81 to 94°]", "Mn": "6 Cl (2 at 2.29 and 4 at 2.30 Å) [MnCl₆ octahedron]", "Cl1": "1 Mn at 2.30 Å and 1 Mg at 2.47 Å", "Cl2": "1 Mn at 2.30 Å and 1 Mg at 2.48 Å", "Cl3": "1 Mn at 2.29 Å and 1 Mg at 2.46 Å"}, "shortest_distances_of_other_pairs_Å": {"Mg–Mn": 3.51}, "lowest_mixture_of_other_formulas": [{"formula": "MnCl3", "space_group": "P-1", "share_of_atoms": 0.5, "formation_energy_eV_per_atom": -1.253, "structure_is_by_analogy": true}, {"formula": "MgCl2", "space_group": "R-3m", "share_of_atoms": 0.375, "formation_energy_eV_per_atom": -2.155, "structure_is_from": "the Materials Project"}, {"formula": "Cl2", "share_of_atoms": 0.125}], "energy_above_that_mixture_meV_per_atom": 13}, "structure": {"cell": {"a": 6.095, "b": 10.524, "c": 6.076, "beta": 109.06}, "sites": [["Mg", "2a", 0, 0, 0], ["Mn", "2a", 0, 0.3331, 0], ["Cl", "4c", 0.2207, 0.1777, 0.236], ["Cl", "4c", 0.2348, 0.4844, 0.234], ["Cl", "4c", 0.2319, 0.337, 0.7702]], "relaxed_in": "r²SCAN+U+rVV10 (U = 1.7 eV on Mn)", "before_relaxation": {"source": "a guess, made by putting other elements into another crystal's structure, and relaxing or resizing it with learned potentials", "space_group": "C2", "cell": {"a": 6.219, "b": 10.666, "c": 6.841, "beta": 106.79}, "sites": [["Mg", "2a", 0, 0, 0], ["Mn", "2a", 0, 0.3347, 0], ["Cl", "4c", 0.2029, 0.1804, 0.2024], ["Cl", "4c", 0.2255, 0.4814, 0.2024], ["Cl", "4c", 0.2341, 0.3417, 0.7971]]}}, "notes_on_the_results": {"notes": ["The strongest bonds, judged by their lengths, form layers, and the shortest contact between those is Cl–Cl at 3.56 Å.", "Occupations of the d shells' natural orbitals, out of 1 for each spin, with U = 1.7 eV on Mn: Mn, majority 1.00 × 3, 0.64 × 2 and minority 0.32 × 2, 0.09 × 3.", "The band gap is indirect, from the zone-boundary point k = (0, 1, 0) to the zone-boundary point k = (0, 1, 0.5). Both edges of the gap belong to the majority spin. The least direct gap within one spin lies at the zone-boundary point k = (0.5, 0.5, 0). Here k is in the reciprocal axes of the conventional cell."]}, "run_times": {"relaxation_and_ground_state": ["The learned potential PET-OMat, first guess at the structure, which DFT may not use (8 atoms): 8 s on 4 vCPUs (AMD EPYC).", "r²SCAN+U+rVV10 single point, 11 runs (spin-polarised): from 8 s (8 atoms, 40 k-points, light settings) to 22 s (16 atoms, 20 k-points, light settings) on 4 vCPUs, summing to 2.8 min.", "r²SCAN+U+rVV10 single point, 6 runs (spin-polarised, light settings): from 6 s (16 atoms, 18 k-points) to 14 s (32 atoms, 16 k-points) on 16 vCPUs, summing to 58 s.", "r²SCAN+U+rVV10 relaxation, 6 runs (spin-polarised): from 7 s (8 atoms, 60 k-points, 2 steps) to 77 s (32 atoms, 72 k-points, 2 steps) on 16 vCPUs (AMD EPYC), summing to 2.5 min.", "r²SCAN+U+rVV10 single point with band energies, 2 runs (8 atoms, 288 k-points, spin-polarised): 16 s (bands at 17 k-points) and 18 s (bands at 94 k-points) on 16 vCPUs (AMD EPYC).", "Together these used 77 vCPU-minutes."]}}